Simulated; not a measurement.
{"formula": "La2AlCrO6", "space_group": "C2/m", "property": "dielectric response", "method": {"name": "r²SCAN+U (U = 1 eV on Cr) finite displacements for the vibrations and the Born charges, by forces and Berry phases, and HSE06 perturbation theory for the electronic permittivity, at 0 K, in its magnetic order and averaged over that order's domains", "program": "dft", "known_error": "In our tests of this method on magnetic insulators in which HSE06 gave a value, most of them with a U, the electronic permittivity was typically 5% from the measured one (12 crystals, whose mean errors reached 10%), and the static one typically 7% (15, many measured at room temperature, whose mean errors reached 21%)."}, "notes": ["The indices and the reflectance, at normal incidence, hold well below the gap and above the vibrations, and the polarisability is by Clausius and Mossotti's relation. A single permittivity is a mean over directions, and the single index and the reflectance follow from the mean electronic permittivity. The principal indices are listed lowest first, and the birefringence is their spread.", "Tensors have x along a and y in the plane of a and b, and a Born tensor is that of the atom at its site's listed position, with a row for each direction of the field. An element's sites are numbered in the structure's order.", "The listed frequencies are harmonic, at Γ and transverse, with each degenerate set given once. Stability away from Γ wasn't calculated.", "The remaining notes are on the crystal's structure and ground state.", "In our tests on oxides, the gap in r²SCAN with a U missed measured ones by 0.5 eV on average, and was about as often too wide as too narrow.", "r²SCAN+U can choose the wrong magnetic order, or give one to a crystal that really has none."], "caution": "Some of these results are doubtful; see the notes after them.", "structure": {"cell": {"a": 9.405, "b": 5.421, "c": 5.466, "beta": 125.47}, "sites": [["La", "4i", 0.2501, 0, 0.7532], ["Al", "2a", 0, 0, 0], ["Cr", "2d", 0, 0.5, 0.5], ["O", "4i", 0.2449, 0, 0.304], ["O", "8j", 0.0312, 0.2455, 0.7866]], "relaxed_in": "r²SCAN+U (U = 1 eV on Cr)", "starting_structure": "a calculated one from the Alexandria database"}, "values": {"static_permittivity": 24.3, "electronic_permittivity": 4.52, "ionic_permittivity": 19.8, "refractive_index": 2.13, "principal_refractive_indices": [2.111, 2.121, 2.145], "birefringence": 0.034, "reflectance_below_the_gap": 0.13, "electronic_polarisability_Å3_per_formula_unit": 14.6, "static_permittivity_tensor": [[22.8, 0, 0.4], [0, 27.6, 0], [0.4, 0, 22.5]], "electronic_permittivity_tensor": [[4.5, 0, -0.06], [0, 4.5, 0], [-0.06, 0, 4.56]], "born_charges_e": [{"site": "La", "mean": 4.38, "tensor": [[4.32, 0, -0.27], [0, 4.33, 0], [-0.12, 0, 4.48]]}, {"site": "Al", "mean": 3.44, "tensor": [[3.47, 0, 0.02], [0, 3.42, 0], [-0.06, 0, 3.43]]}, {"site": "Cr", "mean": 2.94, "tensor": [[2.94, 0, 0.21], [0, 2.85, 0], [-0.22, 0, 3.02]]}, {"site": "O1", "mean": -2.52, "tensor": [[-2.85, 0, -0.15], [0, -2.2, 0], [-0.12, 0, -2.52]]}, {"site": "O2", "mean": -2.52, "tensor": [[-2.34, -0.09, 0.15], [-0.1, -2.63, 0.23], [0.19, 0.25, -2.59]]}], "infrared_active_frequencies_cm-1": [154, 169, 185, 278, 308, 363, 373, 378, 397, 447, 451, 452, 603, 605, 625], "permittivity_that_each_adds": [5.92, 4.36, 3.83, 0.01, 0.0, 0.31, 1.2, 1.24, 1.18, 0.39, 0.39, 0.32, 0.25, 0.22, 0.17], "other_optical_frequencies_cm-1": [48, 81, 140, 141, 151, 233, 424, 438, 456, 535, 536, 757], "highest_polar_longitudinal_frequency_cm-1": 736}, "ground_state": {"method": "r²SCAN+U", "program": "dft", "energy_above_hull_meV_per_atom": 5, "magnetic_order": "antiferromagnetic"}, "notes_on_the_results": {"notes": ["Those differ slightly, which adds to the error of any difference between the runs, and can by itself fail a check.", "Perturbation theory here doesn't take r²SCAN with spin, so the electronic permittivity is HSE06's, on the same structure. The field's k-mesh was a little too coarse. So HSE06's response is corrected by half of the change that PBEsol+U shows from that mesh to a converged one, since HSE06's electronic permittivity changed by about that share in our tests. Uncorrected, the mean electronic permittivity is 4.47.", "Of the 19.8 that the ions add to the mean permittivity, 5.92 comes from the vibration at 154 cm⁻¹ (kinetic energy 43% O, 37% La and 14% Cr), 4.36 from that at 169 cm⁻¹ (39% O, 38% La and 17% Cr) and 3.83 from that at 185 cm⁻¹ (38% La, 37% O and 18% Cr). The polar vibrations' mean frequency, weighted by what each adds and taken over inverse squares, is 190 cm⁻¹.", "The lowest optical vibration's kinetic energy is 100% O, and the highest one's 100% O.", "The structure's symmetry forbids piezoelectricity.", "For comparison, the crystal was relaxed again and calculated wholly in PBEsol, with a U of 2.8 eV on Cr. Its volume there is 1.4% smaller. Its gap on the k-mesh is then 3.06 eV. That gives a mean electronic permittivity of 5.30 and a static one of 24.8, with the lowest vibration at 67 cm⁻¹. That relaxation, and any run in PBEsol with phonons or Berry phases, count in this record's times, but not in its values.", "The remaining notes are on the crystal's structure and ground state.", "The crystal's relaxation began in space group P2_1/c with 20 atoms in the primitive cell, and ended within 0.03 Å of the higher symmetry of space group C2/m.", "In its magnetic order, a distortion shifts atoms by up to 0.01 Å, which is averaged out in the structure that is given."]}, "run_times": {"this_property": ["r²SCAN+U finite-difference Γ-point phonons with their ground state (20 atoms, 36 k-points, spin-polarised): 4.8 min on 16 vCPUs (Intel Xeon).", "r²SCAN+U single point with Berry-phase polarisation, 31 runs (20 atoms, 75 k-points, spin-polarised): 6 to 69 s each on 16 vCPUs, summing to 15 min.", "HSE06 single point (20 atoms, 12 k-points, spin-polarised): 24 s on 16 vCPUs (Intel Xeon).", "HSE06 DFPT permittivity and Born charges with their ground state (20 atoms, 12 k-points, spin-polarised): 10 min on 16 vCPUs (AMD EPYC).", "PBEsol+U single point, 4 runs (spin-polarised): from 9 s (40 atoms, 3×3×3 k-mesh) to 30 s (20 atoms, 192 k-points) on 16 vCPUs, summing to 83 s.", "PBEsol+U single point with band energies, 4 runs (20 atoms, 192 k-points, spin-polarised): from 19 s (bands at 40 k-points) to 26 s (bands at 154 k-points) on 16 vCPUs, summing to 95 s.", "PBEsol+U DFPT permittivity and Born charges with their ground state (20 atoms, 12 k-points, spin-polarised): 63 s on 16 vCPUs (Intel Xeon).", "PBEsol+U DFPT permittivity and Born charges with their ground state (20 atoms, 64 k-points, further k-points of its own for the field's response, spin-polarised): 52 s on 16 vCPUs (Intel Xeon).", "PBEsol+U relaxation, 2 runs (40 atoms, spin-polarised): 32 s (96 k-points, 2 steps) and 34 s (3×3×3 k-mesh, 7 steps) on 16 vCPUs.", "PBEsol+U DFPT Γ-point phonons, permittivity and Born charges with their ground state (20 atoms, 36 k-points, further k-points of its own for the field's response, spin-polarised): 43 s on 16 vCPUs (AMD EPYC).", "Together these used 9.9 vCPU-hours."]}}